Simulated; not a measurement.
{"formula": "Cs3Dy2ScTe6", "space_group": "C2/m", "property": "band gap", "method": {"name": "HSE06, without phonons or spin–orbit coupling, but for the values that name the coupling", "program": "our DFT code", "known_error": "In our tests on six semiconductors with 4f electrons in the core, HSE06's gap was narrower than the measured one, mostly an edge of absorption, by 0.35 eV on average and by up to 0.6."}, "notes": ["Real 4f levels can lie within the gap, and absorb light below it.", "Coordinates of k are in the reciprocal axes of the conventional cell.", "The remaining notes are on the crystal's structure and ground state.", "Dy is calculated as trivalent, with its 4f electrons held in the core, so their moment and levels are left out. Its PAW file is pslibrary's, regenerated with an added f projector that was set by agreement with VASP.", "The ground state's values with spin–orbit coupling are our DFT code's without it, plus the changes that VASP finds in r²SCAN, since our DFT code can't add it with our PAW files that hold 4f electrons in the core."], "caution": "The crystal's structure or ground state is in some doubt; see the notes after the results.", "values": {"band_gap_eV": 1.76, "gap_type": "indirect", "valence_top_at": "Γ", "conduction_bottom_at": "zone-boundary point k = (0.5, 0.5, −0.5)", "least_direct_gap_eV": 2.44, "least_direct_gap_at": "Γ", "band_gap_with_spin_orbit_eV": 1.47, "least_direct_gap_with_spin_orbit_eV": 2.15}, "structure": {"cell": {"a": 7.679, "b": 13.299, "c": 9.196, "beta": 106.17}, "sites": [["Cs", "2a", 0, 0, 0], ["Cs", "4g", 0, 0.3291, 0], ["Dy", "4h", 0, 0.1662, 0.5], ["Sc", "2d", 0, 0.5, 0.5], ["Te", "4i", 0.2405, 0, 0.6895], ["Te", "8j", 0.2237, 0.3386, 0.6874]], "relaxed_in": "r²SCAN+rVV10", "starting_structure": "a calculated one from the Alexandria database"}, "ground_state": {"method": "r²SCAN+rVV10", "program": "our DFT code", "energy_above_hull_meV_per_atom": 6, "band_gap_eV": 1.34, "band_gap_with_spin_orbit_eV": 1.05, "magnetic_order_without_4f_moments": "none"}, "notes_on_the_results": {"notes": ["The gap with spin–orbit coupling is HSE06's, less the 0.29 eV that the coupling takes from the gap in VASP's r²SCAN on this structure. That is only an estimate, and may be too wide, since VASP's band edges weren't searched for. The least direct gap with it is estimated in the same way. The coupling can't be added in our DFT code, since our PAW files with 4f electrons in the core are only scalar-relativistic.", "The remaining notes are on the crystal's structure and ground state.", "The ground state's band edges weren't searched for again with spin–orbit coupling, so its gap with that may be too wide."]}, "run_times": {"this_property": ["Our DFT code, HSE06 single point with band energies (12 atoms, 36 k-points, bands at 6 k-points): 83 s on 32 vCPUs (AMD EPYC)."]}}